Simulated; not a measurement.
{"formula": "Sb3TeI7", "space_group": "P3m1", "property": "relaxed structure and formation energy", "method": {"name": "r²SCAN+rVV10", "program": "our DFT code", "known_error": "On layered crystals in our tests, it missed measured formation enthalpies by 0.08 eV per atom and volumes by 1.9% on average. Its competing phases and elements may have used any of our builds. Put on one zero, their energies agreed within 0.13 meV per atom in nine of ten, but about one magnetic run in fifty ended in another state."}, "notes": ["The values with spin–orbit coupling rest on a further run, with no atom moved. All the others leave it out. In our tests on six compounds, our DFT code and VASP differed by 0.01 eV per atom on average in the coupling's effect on the formation energy.", "The hull is built from a list of measured and predicted phases of these elements, in the same method. Most of those were relaxed by a learned potential and then loosely by DFT, which in a few left the potential's cell as it was.", "A label such as I1 counts that element's sites, in the structure's order.", "The formation energy is relative to rhombohedral Sb, trigonal Te and solid I₂.", "Our list of phases has no other structure of this formula, so none was compared.", "The gap of a halide in r²SCAN+rVV10 is typically 25 to 35% too narrow, by our tests.", "With spin–orbit coupling a gap in r²SCAN+rVV10 is usually too narrow, so it needn't be nearer the real one than the gap without."], "values": {"formation_energy_eV_per_atom": -0.333, "energy_above_hull_meV_per_atom": 6, "cohesive_energy_eV_per_atom": 2.25, "band_gap_eV": 1.67, "gap_is_direct": false, "least_direct_gap_eV": 1.9, "density_g_per_cm3": 5.27, "volume_Å3_per_atom": 39.57, "magnetic_order": "none", "formation_energy_with_spin_orbit_eV_per_atom": -0.318, "band_gap_with_spin_orbit_eV": 1.44, "least_direct_gap_with_spin_orbit_eV": 1.59, "dimensions_of_bonding": 2, "is_polar": true, "nearest_neighbours_Å": {"Sb–Te": 2.96, "Sb–I": 3.03}, "neighbours": {"Sb": "1 Te at 2.96 Å and 5 I (2 at 3.03, 2 at 3.05 and 1 at 3.20 Å) [SbTeI₅ octahedron, angles 86 to 93°]", "Te": "3 Sb at 2.96 Å", "I1": "3 Sb at 3.20 Å", "I2": "2 Sb at 3.05 Å (92° apart)", "I3": "2 Sb at 3.03 Å (86° apart)"}, "lowest_mixture_of_other_formulas": [{"formula": "SbI3", "space_group": "R-3", "share_of_atoms": 0.727, "formation_energy_eV_per_atom": -0.367, "structure_is_from": "the Materials Project"}, {"formula": "SbTeI", "space_group": "C2/m", "share_of_atoms": 0.273, "formation_energy_eV_per_atom": -0.262, "structure_is_from": "the Materials Project"}], "energy_above_that_mixture_meV_per_atom": 6}, "structure": {"cell": {"a": 8.532, "c": 6.905}, "sites": [["Sb", "3d", 0.1618, 0.8382, 0], ["Te", "1a", 0, 0, 0.2523], ["I", "1b", "1/3", "2/3", 0.7172], ["I", "3d", 0.5028, 0.4972, 0.249], ["I", "3d", 0.8328, 0.1672, 0.7372]], "relaxed_in": "r²SCAN+rVV10", "before_relaxation": {"source": "a calculated one, made by putting other elements into a structure from the Materials Project or the Crystallography Open Database and relaxing it with the learned potential PET-OMat", "space_group": "P3m1", "cell": {"a": 8.704, "c": 7.771}, "sites": [["Sb", "3d", 0.1613, 0.8387, 0], ["Te", "1a", 0, 0, 0.2262], ["I", "1b", "1/3", "2/3", 0.7483], ["I", "3d", 0.4992, 0.5008, 0.2216], ["I", "3d", 0.837, 0.163, 0.7659]]}}, "notes_on_the_results": {"notes": ["DFT reaches this structure both by itself and after a learned potential has taken the relaxation's first steps. No distortion of lower symmetry was looked for, except any that an order of spins or orbitals brings, so the crystal may be unstable against one.", "Through its 1 Te and 5 I, Sb shares edges with 4 Sb.", "The strongest bonds, judged by their lengths, form layers, and the shortest contact between those is I–I at 4.09 Å.", "No moments survive from a start with parallel spins.", "The band gap is indirect, from H to A. The least direct gap lies at A."]}, "run_times": {"relaxation_and_ground_state": ["The learned potential PET-MAD, first guess at the structure, which DFT may not use (11 atoms): 10 s on 4 vCPUs (AMD EPYC).", "Our DFT code, r²SCAN+rVV10 single point, 3 runs (11 atoms): from 12 s (18 k-points) to 54 s (3×3×3 k-mesh, spin-polarised) on 4 vCPUs, summing to 85 s.", "Our DFT code, r²SCAN+rVV10 relaxation, 3 runs (11 atoms): from 11 s (18 k-points, 2 steps) to 35 s (36 k-points, 8 steps) on 4 vCPUs (Intel Xeon), summing to 76 s.", "Our DFT code, r²SCAN+rVV10 relaxation (11 atoms, 150 k-points, 3 steps): 4 s on one H100 GPU.", "Our DFT code, r²SCAN+rVV10 single point with band energies, 3 runs (11 atoms, 36 k-points): from 29 s (bands at 21 k-points) to 42 s (bands at 38 k-points) on 4 vCPUs, summing to 1.7 min.", "Our DFT code, r²SCAN+rVV10+SOC single point with band energies (11 atoms, 18 k-points, bands at 11 k-points): 55 s on 4 vCPUs (AMD EPYC).", "Our DFT code, r²SCAN+rVV10+SOC single point with band energies (11 atoms, 18 k-points, with a search for the band edges over many further k-points): 4 s on one H100 GPU.", "Together these used 22 vCPU-minutes and 7 s of an H100."]}}